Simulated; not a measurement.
{"material": "amorphous Ag₂₅Ge₉Te₆₆", "nominal_atomic_percent": {"Ag": 25.0, "Ge": 9.0, "Te": 66.0}, "how_its_cells_were_made": "The learned potential PET-MAD-S 1.6 cooled 6 melts of about 100 atoms (starting temperature 1000 to 1100 K) at 7.5 to 8.7 K/ps, under 1 GPa and with its pressure corrected to DFT's, to 45% of their starting temperature, and then to 300 K in a few ps. VASP, in r²SCAN+rVV10 without spin, then relaxed each glass's atoms and volume at 0 K. The melts were cooled under a load, which was chosen to bring six trial glasses near their measured densities. So fast a quench leaves more disorder than a real glass has, and the composition may really crystallise or unmix.", "cell": "Number 3 of 6. One cell's values scatter about the glass's.", "atoms_in_the_cell": {"Ag": 24, "Ge": 9, "Te": 64}, "structure": {"method": "A learned potential's quench, last relaxed in r²SCAN+rVV10 by our DFT code.", "cubic_cell_side_angstrom": 14.253, "positions_angstrom": {"Ag": [[5.65, 11.13, 11.44], [7.55, 3.75, 2.91], [11.08, 14.15, 2.1], [10.96, 3.66, 8.07], [8.8, 7.69, 14.01], [0.17, 2.51, 3.34], [3.81, 11.33, 7.25], [1.61, 7.41, 1.76], [9.46, 11.63, 10.83], [4.57, 8.49, 10.51], [7.41, 12.37, 5.47], [11.09, 7.57, 12.16], [9.16, 6.06, 2.22], [5.36, 8.91, 7.81], [8.53, 3.91, 11.97], [6.01, 2.94, 8.25], [10.77, 2.27, 10.62], [0.03, 2.57, 6.36], [5.99, 1.29, 5.96], [5.6, 8.58, 2.88], [3.82, 9.41, 0.73], [2.35, 11.85, 9.85], [8.35, 4.48, 9.08], [8.75, 11.67, 2.95]], "Ge": [[11.06, 3.62, 0.4], [8.73, 8.61, 5.21], [2.11, 10.38, 4.3], [2.5, 0.35, 5.05], [11.91, 9.52, 2.07], [3.46, 4.08, 3.96], [8.75, 0.18, 8.4], [2.83, 13.29, 13.64], [5.69, 13.87, 11.07]], "Te": [[2.92, 1.66, 2.8], [9.97, 4.39, 4.32], [0.29, 5.22, 12.56], [7.29, 10.15, 13.54], [13.18, 11.5, 13.06], [7.28, 10.73, 9.26], [13.48, 0.25, 0.41], [3.91, 12.32, 4.63], [6.67, 6.7, 9.96], [10.76, 7.68, 8.43], [4.01, 7.42, 12.95], [10.65, 9.79, 6.55], [8.81, 14.21, 4.07], [8.84, 8.55, 10.63], [13.64, 5.91, 2.79], [3.06, 11.0, 12.39], [12.47, 2.38, 12.85], [10.61, 5.11, 10.62], [6.45, 9.81, 5.41], [1.08, 7.74, 13.27], [3.48, 1.98, 6.81], [3.1, 0.22, 10.15], [11.67, 2.63, 2.8], [9.05, 0.15, 11.04], [1.08, 12.67, 7.55], [8.33, 6.28, 6.4], [11.3, 6.3, 0.41], [3.93, 6.53, 6.81], [14.14, 0.16, 4.94], [9.19, 14.1, 14.25], [1.53, 13.15, 1.71], [0.14, 5.92, 8.93], [0.92, 3.64, 0.64], [11.59, 11.78, 3.5], [6.43, 1.22, 3.28], [0.99, 4.84, 4.92], [8.6, 2.83, 0.27], [12.75, 8.13, 4.24], [8.5, 2.46, 7.08], [0.21, 10.51, 6.1], [4.28, 4.92, 9.1], [1.25, 10.31, 1.8], [6.32, 13.29, 7.93], [12.63, 1.48, 8.54], [10.94, 13.49, 7.25], [3.25, 5.1, 1.36], [9.24, 8.91, 2.6], [4.05, 3.49, 11.94], [5.9, 5.31, 5.17], [5.36, 14.07, 13.9], [10.0, 11.23, 13.57], [13.35, 13.21, 10.86], [6.79, 6.05, 13.06], [0.77, 3.22, 9.06], [12.48, 5.72, 6.93], [1.38, 0.79, 12.35], [3.13, 8.01, 4.07], [11.8, 11.32, 9.34], [4.95, 2.56, 0.18], [6.38, 6.07, 1.73], [6.06, 11.01, 1.6], [2.64, 9.34, 8.81], [6.41, 2.25, 10.97], [13.05, 9.3, 11.22]]}}, "density": {"method": "The volume that VASP's r²SCAN+rVV10 gave after the learned potential's quench.", "known_error": "It was about 4% under the measured density in 32 chalcogenide glasses and films.", "g_per_cm3": 6.54}, "thermal_conductivity": {"method": "Calculated by the harmonic theory of Allen and Feldman, in r²SCAN+rVV10 without spin, by our plane-wave PAW DFT code. That relaxed the cell's atoms again at its volume, to 0.003 eV/Å, and found its force constants by perturbation theory, at 420 eV and Γ. They were interpolated to 4×4×4 wavevectors. The long-ranged forces of the Born charges are left out in this cell, where the filled and empty levels at that k-point, which may be a defect's, lie within 0.5 eV, and the levels there are smeared by 0.05 eV. A mode's diffusivity sums its couplings to the others by the heat flux, and we gave that sum's delta function a Gaussian's standard deviation of 0.28 meV, which is four spacings of the lower half of the modes. The modes have Bose–Einstein statistics, and the structure is frozen at every temperature. Anharmonicity, the long free paths of sound waves, any electrons' heat and a film's interfaces are left out.", "known_error": "It usually reads low, and it failed its check on changes. For about 35 chalcogenide glasses and films at room temperature, it gave a median of about 0.75 of the measured value, and 0.6 to 1.15 for eight in ten. Most bulk selenides read about 0.7, as did Ge₂Sb₂Te₅, the best-measured film, while one laboratory's films and two Te-rich glasses mostly read high. It followed the changes among bulk Ge–Ga–Se glasses, but among like tellurides it did worse than assuming none. Other temperatures are unchecked, and many such glasses soften or crystallise below 600 K.", "at_300_k_w_per_m_k": 0.171, "along_x_y_and_z_at_300_k_w_per_m_k": [0.151, 0.193, 0.168], "by_temperature_w_per_m_k": {"100 K": 0.16, "150 K": 0.167, "200 K": 0.169, "250 K": 0.17, "300 K": 0.171, "400 K": 0.171, "500 K": 0.171, "600 K": 0.172}}, "run_times": ["r²SCAN+rVV10 relaxation, perturbation theory and Allen–Feldman sums in our DFT code (97 atoms): 3,561 s on 16 vCPUs (AMD EPYC)."]}